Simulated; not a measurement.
{"formula": "MgCdS2", "space_group": "Pmn2_1", "property": "spin–orbit splittings at the band edges", "method": {"name": "r²SCAN with spin–orbit coupling", "program": "dft", "known_error": "In our tests on 11 semiconductors with no atom heavier than tellurium, r²SCAN's split-off energies were typically 5% under the measured ones (in Carrier and Wei, arXiv:cond-mat/0403409), while its gaps are usually too narrow, and its spin splittings have had only one test against measurement (Sakano et al., arXiv:1205.3005)."}, "notes": ["The bands, and so the gap, were made self-consistent with spin–orbit coupling, with no atom moved.", "Coordinates of k are in the reciprocal axes of the conventional cell.", "The remaining notes are on the crystal's structure and ground state.", "The gap in r²SCAN is typically 20 to 30% too narrow, by our tests."], "caution": "The crystal's structure or ground state is in some doubt; see the notes after the results.", "structure": {"cell": {"a": 3.721, "b": 7.253, "c": 6.53}, "sites": [["Mg", "2a", 0, 0.154, 0], ["Cd", "2a", 0, 0.618, 0.0509], ["S", "2a", 0, 0.6169, 0.6643], ["S", "2a", 0, 0.9059, 0.253]], "relaxed_in": "r²SCAN", "starting_structure": "a calculated one from the Alexandria database"}, "values": {"r²SCAN_gap_without_the_coupling_eV": 2.27, "r²SCAN_gap_with_the_coupling_eV": 2.27, "valence_top_at": "near k = (0, 0.42, 0)", "conduction_bottom_at": "Γ", "valence_spin_splitting_meV": 2, "valence_spin_splitting_coefficient_α_eV_Å": "under 0.05", "conduction_spin_splitting_meV": 0, "conduction_spin_splitting_coefficient_α_eV_Å": "under 0.05"}, "ground_state": {"method": "r²SCAN", "program": "dft", "energy_above_hull_meV_per_atom": 89, "magnetic_order": "none"}, "notes_on_the_results": {"notes": ["Without the coupling, neither edge is a threefold level that lies clear of the other bands, so no split-off energy is given.", "Spins at the valence edge: the band's two branches lie 1.5 meV apart. The edge lies 0.072 Å⁻¹ from the zone-boundary point k = (0, 0.5, 0), where time reversal makes them meet, and 1.3 meV higher than the band there. Near that point they have no splitting that is linear in k, or one with a coefficient under 0.05 eV Å. The fit gives about 0.011, which is too small to be resolved here.", "Spins at the conduction edge: the band's two branches lie within 1 meV of each other. Near Γ they have no splitting that is linear in k, or one with a coefficient under 0.05 eV Å. The fit gives about 0.022, which is too small to be resolved here.", "The remaining notes are on the crystal's structure and ground state.", "Another structure of this formula, one built by analogy in space group P-4m2, lies 71 meV per atom below the crystal."]}, "run_times": {"this_property": ["r²SCAN+SOC single point with band energies (8 atoms, 54 k-points, with a search for the band edges over many further k-points): 20 s on 16 vCPUs (Intel Xeon)."]}}